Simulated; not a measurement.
{"formula": "Mn3CrO8", "space_group": "P6_3mc", "property": "refractive index and optical absorption", "method": {"name": "r²SCAN+U by independent particles, moved to HSE06's gap, without excitons, local fields, phonons or spin–orbit coupling", "program": "dft", "known_error": "We have no test on magnets, and in our tests on 54 other crystals with direct gaps over 1.2 eV, it missed the refractive index measured below the gap by 3% on average."}, "notes": ["HSE06 can hold up moments and open a false gap in a compound that is really a metal, as many with one d electron or a mixed valence are.", "The onsets share the error of HSE06's gap. In our tests on 44 magnetic insulators of 3d metals, HSE06 missed the measured gap, mostly an edge of absorption, by 0.7 eV on average, and was usually too wide.", "Coordinates of k are in the reciprocal axes of the conventional cell.", "The remaining notes are on the crystal's structure and ground state.", "In our tests on oxides, the gap in r²SCAN with a U missed measured ones by 0.5 eV on average, and was about as often too wide as too narrow.", "r²SCAN+U can choose the wrong magnetic order, or give one to a crystal that really has none."], "caution": "Some of these results are doubtful; see the notes after them.", "values": {"refractive_index_at_long_wavelengths": 2.62, "electronic_permittivity": 6.87, "refractive_index_at_589_nm": 3.4, "refractive_index_at_589_nm_by_polarisation": {"across c": 3.54, "along c": 3.11}, "birefringence_at_long_wavelengths": 0.117, "birefringence_at_589_nm": 0.435, "abbe_number": null, "onset_of_direct_absorption_at_1_per_μm_eV": 2.1, "onset_above_band_gap_eV": 0.09, "onset_of_direct_absorption_at_10_per_μm_eV": 2.13, "direct_absorption_at_589_nm_per_μm": 6.2, "efficiency_of_an_ideal_solar_cell_0.5_μm_thick_by_direct_absorption_percent": 19.3}, "structure": {"cell": {"a": 5.674, "c": 8.724}, "sites": [["Mn", "6c", 0.168, 0.832, 0], ["Cr", "2b", "1/3", "2/3", 0.2797], ["O", "2a", 0, 0, 0.1059], ["O", "2b", "1/3", "2/3", 0.8894], ["O", "6c", 0.168, 0.832, 0.3889], ["O", "6c", 0.479, 0.521, 0.1268]], "relaxed_in": "r²SCAN+U (U = 1.7 eV on Mn and 1 eV on Cr)", "starting_structure": "a calculated one from the Materials Project"}, "ground_state": {"method": "r²SCAN+U", "program": "dft", "energy_above_hull_meV_per_atom": 63, "magnetic_order": "ferromagnetic"}, "notes_on_the_results": {"notes": ["Every transition is moved up by 1.43 eV, which makes the least direct gap 2.10 eV, as in HSE06. The band gap in HSE06 is 2.01 eV, and without phonons nothing is absorbed between the two.", "The transition across r²SCAN+U's least direct gap, at a point near k = (0.33, 0, 0), is weak: its Kane energy 2|p|²/m is 0.06 eV, as a mean over polarisations (0.09 across c and 0.01 along c). The first transition at that point whose mean Kane energy is 1 eV or more lies 2.92 eV higher. But absorption is strong just above that gap, so the transition across the least direct gap doesn't describe the edge.", "Up to 9 eV, the mean ε₂, smoothed by 0.1 eV, has peaks of 3.1 at 2.3 eV, 2.4 at 3.0 eV and 10 at 5.9 eV.", "Light of 589 nm lies above the direct gap, so the index there is the real part of a complex one, which we haven't tested and which can change fast with the wavelength. The mean index doesn't rise from 656 nm to 486, where it is 2.92 and 2.59, so it has no Abbe number.", "Sunlight (AM1.5G) offers 14.4 mA/cm² above the band gap of 2.01 eV, of which a film 500 nm thick on a mirror, with no reflection at its front, absorbs 12.3 by direct transitions. With only the radiative loss of a perfect absorber with that gap, a film's efficiency would be 19.3%. That is as uncertain as the absorption near the edge.", "The shift exceeds the gap that it corrects, so the strength of the absorption near the edge is uncertain. Where that absorption is strong, the index is uncertain too, even at long wavelengths. In a magnet one shift for all transitions is crude, and those within an ion's own shell, which colour many such crystals, are missing."]}, "run_times": {"this_property": ["HSE06 single point with band energies (24 atoms, 48 k-points, bands at 7 k-points, spin-polarised): 3.5 min on 16 vCPUs (Intel Xeon).", "r²SCAN+U single point with independent-particle optics (24 atoms, 240 k-points, 217 bands, k·p interpolation between the k-points, spin-polarised): 1.9 min on 16 vCPUs (Intel Xeon).", "r²SCAN+U single point with independent-particle optics (24 atoms, 240 k-points, 1 k-point for the optics, 70 empty bands, spin-polarised): 90 s on 16 vCPUs (Intel Xeon).", "Together these used 1.8 vCPU-hours."]}}